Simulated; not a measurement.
{"formula": "CdF2", "space_group": "Fm-3m", "property": "the elastic constants, and the bulk, shear and Young's moduli, in a hybrid", "method": {"name": "small strains in a hybrid, starting from the crystal as relaxed in PBE0", "program": "dft", "run_in": "PBE0", "as_run": ["The DFT code strained the relaxed crystal in PBE0. Its stresses are corrected for a coarse k-mesh by runs of r²SCAN."], "in_general": "The crystal is strained slightly along each independent direction, in the hybrid that relaxed it and its own magnetic order. Each cell's atoms are relaxed on a coarse k-mesh, and r²SCAN's change of stress on a fine one corrects for that, except in a magnetic or correlated insulator, or where a strain nearly closes r²SCAN's gap. The moduli are Hill's means at 0 K. The DFT code relaxes the crystal and each strained cell's atoms, and gives the stresses. Our own scripts combine them and fit the constants."}, "notes": ["The DFT code strained the relaxed crystal in PBE0. Its stresses are corrected for a coarse k-mesh by runs of r²SCAN."], "values": {"bulk_modulus_in_GPa": 105, "shear_modulus_in_GPa": 31, "Young's_modulus_in_GPa": 86}, "structure": {"cell": {"a": 5.413}, "sites": [["Cd", "4a", 0, 0, 0], ["F", "8c", 0.25, 0.25, 0.25]], "relaxed_in": "PBE0", "starting_structure": "a measured one from the Crystallography Open Database"}, "notes_on_the_results": {"notes": ["Elastic constants in GPa (atoms relaxed under strains of about 1%): C₁₁ = 183, C₁₂ = 65.9, C₄₄ = 20.2.", "A polycrystal, by Hill's mean: bulk modulus 105 GPa, shear modulus 31.5 GPa, Young's modulus 85.8 GPa, Poisson's ratio 0.36.", "Held at the hybrid's lattice and not its own, and with its atoms relaxed, r²SCAN gives a bulk modulus of 106 GPa and a shear modulus of 33.0 GPa."]}, "run_times": {"this_calculation": ["r²SCAN relaxation in a fixed cell for the elastic constants, 3 runs (3 atoms, 432 k-points): from 1 s (1 step) to 5 s (3 steps) on 4 vCPUs (AMD EPYC), summing to 10 s.", "PBE0 relaxation in a fixed cell for the elastic constants, 2 runs (3 atoms, 4×4×4 k-mesh, 2 steps): 4 to 6 s each on 16 vCPUs.", "r²SCAN single point for the elastic constants, 4 runs (3 atoms): from 1 s (4×4×4 k-mesh) to 1 s (432 k-points) on 4 vCPUs (AMD EPYC), summing to 4 s.", "Together these used 3.6 vCPU-minutes."]}}